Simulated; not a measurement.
{"series": "the step X–H + H′₂ → X–H′ + HH′ (X is the site's own atom), at the dangling bonds in a stack of nitrided SiO₂ on 4H-SiC(11-20)", "what_changes": "the site", "about": "These values are gathered from the members' own records, and the series may have further members that aren't given here. A pair of members is compared in the methods that have both. The methods disagree on it if two put it in opposite orders, each by more than any stated margin, and it's otherwise too close to tell if one is within that margin. Signs are counted likewise. A percentage is null where the mean size is within the margin. Agreement between methods doesn't show that they're right.", "quantities": [{"quantity": "the barrier from the start, in eV", "methods_and_checks": ["Plane-wave PAW DFT, with waves that fade out about a cutoff of 510 eV and end at 561, the one k-point (¼, ¼, ¼) and 0.01 eV of Gaussian smearing. A learned potential proposed each route, and r²SCAN and HSE06 each relaxed its ends and its elastic band, unless a member's note says otherwise. The other hybrids are single points on HSE06's path, and the other functionals on r²SCAN's. Each member has its own lowest route, so the partner atoms can differ, as well as what the series changes. A route has a start and an end. Each is this route's own local minimum, with the reactants or the products side by side, and their lowest form can lie well under it. Against 10 measured activation energies of H₂'s reaction with dangling bonds and of the H's loss, with zero-point terms, HSE06 was 0.35 eV off on average (16% of their size). That missed our marks, but beat predicting no change between like cases. The others' mean misses were: HISS 0.36 eV (17%), r²SCAN 0.39 eV (18%). At the Si and Ge of a channel, its barriers counted from H₂ in the gas were on average 0.33 eV too low (21%), and its energies to free an H atom 0.48 eV too high (18%). Some of the measured barriers count from H₂ dissolved in the oxide, which could move that first error by 0.1 eV (6%) either way. Those are all in Si, SiGe, SiC or SiO₂, and no other material's, passivant's or step's energy was checked."], "members": [{"member": "a dangling bond on Si, backed by two C and one N, at H162, 0.6 Å into the 4H-SiC from interface 1, 4H-SiC(11-20) under nitrided SiO₂", "note": "In HSE06 and r²SCAN the program warned that an end may lie above its minimum, which would make the barrier from it too low. In HSE06 the path dips at least 0.06 eV under its start on that side of the top, so the barrier from that dip is higher.", "HSE06": 2.13, "HISS": 2.33, "r²SCAN": 2.09, "r²SCAN+rVV10": 2.08, "RPBE": 1.95}, {"member": "a dangling bond on Si, backed by two C and one N, at H164, 0.6 Å into the 4H-SiC from interface 2, 4H-SiC(11-20) under nitrided SiO₂", "HSE06": 2.1, "HISS": 2.3, "r²SCAN": 2.05, "r²SCAN+rVV10": 2.04, "RPBE": 1.94}], "agreement": {"margin": 0.05, "all methods": {"on_each_member's_sign": {"agree": 2, "disagree": 0}, "on_each_pair's_order": {"agree": 0, "disagree": 0, "too_close_to_tell": 1}}, "HISS against HSE06": {"on_each_member's_sign": {"agree": 2, "disagree": 0}, "on_each_pair's_order": {"agree": 0, "disagree": 0, "too_close_to_tell": 1}, "mean_difference": 0.2, "mean_absolute_difference_as_percent_of_the_mean_size": 9.5, "mean_absolute_difference_in_changes_between_members_as_percent_of_their_mean_size": null}, "r²SCAN against HSE06": {"on_each_member's_sign": {"agree": 2, "disagree": 0}, "on_each_pair's_order": {"agree": 0, "disagree": 0, "too_close_to_tell": 1}, "mean_difference": -0.045, "mean_absolute_difference_as_percent_of_the_mean_size": 2.1, "mean_absolute_difference_in_changes_between_members_as_percent_of_their_mean_size": null}, "r²SCAN+rVV10 against HSE06": {"on_each_member's_sign": {"agree": 2, "disagree": 0}, "on_each_pair's_order": {"agree": 0, "disagree": 0, "too_close_to_tell": 1}, "mean_difference": -0.055, "mean_absolute_difference_as_percent_of_the_mean_size": 2.6, "mean_absolute_difference_in_changes_between_members_as_percent_of_their_mean_size": null}, "RPBE against HSE06": {"on_each_member's_sign": {"agree": 2, "disagree": 0}, "on_each_pair's_order": {"agree": 0, "disagree": 0, "too_close_to_tell": 1}, "mean_difference": -0.17, "mean_absolute_difference_as_percent_of_the_mean_size": 8.0, "mean_absolute_difference_in_changes_between_members_as_percent_of_their_mean_size": null}}}, {"quantity": "the reverse barrier, in eV", "methods_and_checks": ["Plane-wave PAW DFT, with waves that fade out about a cutoff of 510 eV and end at 561, the one k-point (¼, ¼, ¼) and 0.01 eV of Gaussian smearing. A learned potential proposed each route, and r²SCAN and HSE06 each relaxed its ends and its elastic band, unless a member's note says otherwise. The other hybrids are single points on HSE06's path, and the other functionals on r²SCAN's. Each member has its own lowest route, so the partner atoms can differ, as well as what the series changes. A route has a start and an end. Each is this route's own local minimum, with the reactants or the products side by side, and their lowest form can lie well under it. Against 10 measured activation energies of H₂'s reaction with dangling bonds and of the H's loss, with zero-point terms, HSE06 was 0.35 eV off on average (16% of their size). That missed our marks, but beat predicting no change between like cases. The others' mean misses were: HISS 0.36 eV (17%), r²SCAN 0.39 eV (18%). At the Si and Ge of a channel, its barriers counted from H₂ in the gas were on average 0.33 eV too low (21%), and its energies to free an H atom 0.48 eV too high (18%). Some of the measured barriers count from H₂ dissolved in the oxide, which could move that first error by 0.1 eV (6%) either way. Those are all in Si, SiGe, SiC or SiO₂, and no other material's, passivant's or step's energy was checked."], "members": [{"member": "a dangling bond on Si, backed by two C and one N, at H162, 0.6 Å into the 4H-SiC from interface 1, 4H-SiC(11-20) under nitrided SiO₂", "note": "In HSE06 and r²SCAN the program warned that an end may lie above its minimum, which would make the barrier from it too low. In HSE06 the path dips at least 0.06 eV under its start on that side of the top, so the barrier from that dip is higher.", "HSE06": 1.8, "HISS": 2.0, "r²SCAN": 1.77, "r²SCAN+rVV10": 1.76, "RPBE": 1.65}, {"member": "a dangling bond on Si, backed by two C and one N, at H164, 0.6 Å into the 4H-SiC from interface 2, 4H-SiC(11-20) under nitrided SiO₂", "HSE06": 2.64, "HISS": 2.8, "r²SCAN": 2.62, "r²SCAN+rVV10": 2.61, "RPBE": 2.6}], "agreement": {"margin": 0.05, "all methods": {"on_each_member's_sign": {"agree": 2, "disagree": 0}, "on_each_pair's_order": {"agree": 1, "disagree": 0}}, "HISS against HSE06": {"on_each_member's_sign": {"agree": 2, "disagree": 0}, "on_each_pair's_order": {"agree": 1, "disagree": 0}, "mean_difference": 0.18, "mean_absolute_difference_as_percent_of_the_mean_size": 8.1, "mean_absolute_difference_in_changes_between_members_as_percent_of_their_mean_size": 4.8}, "r²SCAN against HSE06": {"on_each_member's_sign": {"agree": 2, "disagree": 0}, "on_each_pair's_order": {"agree": 1, "disagree": 0}, "mean_difference": -0.025, "mean_absolute_difference_as_percent_of_the_mean_size": 1.1, "mean_absolute_difference_in_changes_between_members_as_percent_of_their_mean_size": 1.2}, "r²SCAN+rVV10 against HSE06": {"on_each_member's_sign": {"agree": 2, "disagree": 0}, "on_each_pair's_order": {"agree": 1, "disagree": 0}, "mean_difference": -0.035, "mean_absolute_difference_as_percent_of_the_mean_size": 1.6, "mean_absolute_difference_in_changes_between_members_as_percent_of_their_mean_size": 1.2}, "RPBE against HSE06": {"on_each_member's_sign": {"agree": 2, "disagree": 0}, "on_each_pair's_order": {"agree": 1, "disagree": 0}, "mean_difference": -0.095, "mean_absolute_difference_as_percent_of_the_mean_size": 4.3, "mean_absolute_difference_in_changes_between_members_as_percent_of_their_mean_size": 13.1}}}, {"quantity": "the reaction energy, in eV", "methods_and_checks": ["Plane-wave PAW DFT, with waves that fade out about a cutoff of 510 eV and end at 561, the one k-point (¼, ¼, ¼) and 0.01 eV of Gaussian smearing. A learned potential proposed each route, and r²SCAN and HSE06 each relaxed its ends and its elastic band, unless a member's note says otherwise. The other hybrids are single points on HSE06's path, and the other functionals on r²SCAN's. Each member has its own lowest route, so the partner atoms can differ, as well as what the series changes. A route has a start and an end. Each is this route's own local minimum, with the reactants or the products side by side, and their lowest form can lie well under it. Against 10 measured activation energies of H₂'s reaction with dangling bonds and of the H's loss, with zero-point terms, HSE06 was 0.35 eV off on average (16% of their size). That missed our marks, but beat predicting no change between like cases. The others' mean misses were: HISS 0.36 eV (17%), r²SCAN 0.39 eV (18%). At the Si and Ge of a channel, its barriers counted from H₂ in the gas were on average 0.33 eV too low (21%), and its energies to free an H atom 0.48 eV too high (18%). Some of the measured barriers count from H₂ dissolved in the oxide, which could move that first error by 0.1 eV (6%) either way. Those are all in Si, SiGe, SiC or SiO₂, and no other material's, passivant's or step's energy was checked."], "members": [{"member": "a dangling bond on Si, backed by two C and one N, at H162, 0.6 Å into the 4H-SiC from interface 1, 4H-SiC(11-20) under nitrided SiO₂", "note": "In HSE06 and r²SCAN the program warned that an end may lie above its minimum, which would make the barrier from it too low. In HSE06 the path dips at least 0.06 eV under its start on that side of the top, so the barrier from that dip is higher.", "HSE06": 0.33, "HISS": 0.33, "r²SCAN": 0.33, "r²SCAN+rVV10": 0.33, "RPBE": 0.3}, {"member": "a dangling bond on Si, backed by two C and one N, at H164, 0.6 Å into the 4H-SiC from interface 2, 4H-SiC(11-20) under nitrided SiO₂", "HSE06": -0.53, "HISS": -0.49, "r²SCAN": -0.56, "r²SCAN+rVV10": -0.57, "RPBE": -0.66}], "agreement": {"margin": 0.05, "all methods": {"on_each_member's_sign": {"agree": 2, "disagree": 0}, "on_each_pair's_order": {"agree": 1, "disagree": 0}}, "HISS against HSE06": {"on_each_member's_sign": {"agree": 2, "disagree": 0}, "on_each_pair's_order": {"agree": 1, "disagree": 0}, "mean_difference": 0.02, "mean_absolute_difference_as_percent_of_the_mean_size": 4.7, "mean_absolute_difference_in_changes_between_members_as_percent_of_their_mean_size": 4.7}, "r²SCAN against HSE06": {"on_each_member's_sign": {"agree": 2, "disagree": 0}, "on_each_pair's_order": {"agree": 1, "disagree": 0}, "mean_difference": -0.015, "mean_absolute_difference_as_percent_of_the_mean_size": 3.5, "mean_absolute_difference_in_changes_between_members_as_percent_of_their_mean_size": 3.5}, "r²SCAN+rVV10 against HSE06": {"on_each_member's_sign": {"agree": 2, "disagree": 0}, "on_each_pair's_order": {"agree": 1, "disagree": 0}, "mean_difference": -0.02, "mean_absolute_difference_as_percent_of_the_mean_size": 4.7, "mean_absolute_difference_in_changes_between_members_as_percent_of_their_mean_size": 4.7}, "RPBE against HSE06": {"on_each_member's_sign": {"agree": 2, "disagree": 0}, "on_each_pair's_order": {"agree": 1, "disagree": 0}, "mean_difference": -0.08, "mean_absolute_difference_as_percent_of_the_mean_size": 18.6, "mean_absolute_difference_in_changes_between_members_as_percent_of_their_mean_size": 11.6}}}, {"quantity": "the top's height over the separated reactants, with the site neutral, any molecule in the gas and any carrier at the band edge of 4H-SiC, in eV", "methods_and_checks": ["Plane-wave PAW DFT, with waves that fade out about a cutoff of 510 eV and end at 561, the one k-point (¼, ¼, ¼) and 0.01 eV of Gaussian smearing. A learned potential proposed each route, and r²SCAN and HSE06 each relaxed its ends and its elastic band, unless a member's note says otherwise. The other hybrids are single points on HSE06's path, and the other functionals on r²SCAN's. Each member has its own lowest route, so the partner atoms can differ, as well as what the series changes. A route has a start and an end. Each is this route's own local minimum, with the reactants or the products side by side, and their lowest form can lie well under it. Against 10 measured activation energies of H₂'s reaction with dangling bonds and of the H's loss, with zero-point terms, HSE06 was 0.35 eV off on average (16% of their size). That missed our marks, but beat predicting no change between like cases. The others' mean misses were: HISS 0.36 eV (17%), r²SCAN 0.39 eV (18%). At the Si and Ge of a channel, its barriers counted from H₂ in the gas were on average 0.33 eV too low (21%), and its energies to free an H atom 0.48 eV too high (18%). Some of the measured barriers count from H₂ dissolved in the oxide, which could move that first error by 0.1 eV (6%) either way. Those are all in Si, SiGe, SiC or SiO₂, and no other material's, passivant's or step's energy was checked."], "members": [{"member": "a dangling bond on Si, backed by two C and one N, at H162, 0.6 Å into the 4H-SiC from interface 1, 4H-SiC(11-20) under nitrided SiO₂", "note": "In HSE06 and r²SCAN the program warned that an end may lie above its minimum, which would make the barrier from it too low. In HSE06 the path dips at least 0.06 eV under its start on that side of the top, so the barrier from that dip is higher.", "HSE06": 2.66, "HISS": 2.78, "r²SCAN": 2.57, "r²SCAN+rVV10": 2.46, "RPBE": 2.84}, {"member": "a dangling bond on Si, backed by two C and one N, at H164, 0.6 Å into the 4H-SiC from interface 2, 4H-SiC(11-20) under nitrided SiO₂", "HSE06": 2.83, "HISS": 2.95, "r²SCAN": 2.74, "r²SCAN+rVV10": 2.63, "RPBE": 3.03}], "agreement": {"margin": 0.05, "all methods": {"on_each_member's_sign": {"agree": 2, "disagree": 0}, "on_each_pair's_order": {"agree": 1, "disagree": 0}}, "HISS against HSE06": {"on_each_member's_sign": {"agree": 2, "disagree": 0}, "on_each_pair's_order": {"agree": 1, "disagree": 0}, "mean_difference": 0.12, "mean_absolute_difference_as_percent_of_the_mean_size": 4.4, "mean_absolute_difference_in_changes_between_members_as_percent_of_their_mean_size": 0.0}, "r²SCAN against HSE06": {"on_each_member's_sign": {"agree": 2, "disagree": 0}, "on_each_pair's_order": {"agree": 1, "disagree": 0}, "mean_difference": -0.09, "mean_absolute_difference_as_percent_of_the_mean_size": 3.3, "mean_absolute_difference_in_changes_between_members_as_percent_of_their_mean_size": 0.0}, "r²SCAN+rVV10 against HSE06": {"on_each_member's_sign": {"agree": 2, "disagree": 0}, "on_each_pair's_order": {"agree": 1, "disagree": 0}, "mean_difference": -0.2, "mean_absolute_difference_as_percent_of_the_mean_size": 7.3, "mean_absolute_difference_in_changes_between_members_as_percent_of_their_mean_size": 0.0}, "RPBE against HSE06": {"on_each_member's_sign": {"agree": 2, "disagree": 0}, "on_each_pair's_order": {"agree": 1, "disagree": 0}, "mean_difference": 0.19, "mean_absolute_difference_as_percent_of_the_mean_size": 6.9, "mean_absolute_difference_in_changes_between_members_as_percent_of_their_mean_size": 11.8}}}]}